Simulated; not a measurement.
{"formula": "Fe2GaSi", "space_group": "P4/mmm", "property": "plasma frequency and Fermi velocity", "method": {"name": "r²SCAN", "program": "The DFT code and BoltzTraP2 26.3.1", "known_error": "In our tests on 28 metals, its plasma frequencies missed the measured ones by 13% in the median and were mostly too high, most of all in the magnets Fe and FeSn, at 1.7 and 2.6 times the measured."}, "notes": ["BoltzTraP2 interpolated the bands from 1014 irreducible k-points. The sums over the Fermi surface are at 300 K, without spin–orbit coupling. The plasma frequency is Drude's, unscreened. All electrons are taken to have one mean free path λ, which isn't calculated. Correlations that make electrons heavier are left out.", "These are the figures of the magnetic order that is given, and can change much with that order.", "The remaining notes are on the crystal's structure and ground state.", "r²SCAN puts the magnetic metals Cr, Fe and Co too low in energy beside many of their compounds, so one that has been made can seem unstable, most of all where that element is among its competing phases."], "caution": "The crystal's structure or ground state is in some doubt; see the notes after the results.", "structure": {"cell": {"a": 2.771, "c": 5.665}, "sites": [["Fe", "2g", 0, 0, 0.2667], ["Ga", "1c", 0.5, 0.5, 0], ["Si", "1d", 0.5, 0.5, 0.5]], "relaxed_in": "r²SCAN", "starting_structure": "a calculated one from the Alexandria database"}, "values": {"plasma_frequency_eV": 5.18, "rms_fermi_velocity_1e5_m_per_s": 3.95, "resistivity_times_mean_free_path_1e-16_ohm_m2": 8.85, "lowest_plasma_frequency_eV": 4.81, "highest_plasma_frequency_eV": 5.36, "resistivity_times_mean_free_path_along_best_axis_1e-16_ohm_m2": 8.39, "resistivity_times_mean_free_path_along_worst_axis_1e-16_ohm_m2": 9.94, "spin_polarisation_of_current_percent": -8}, "ground_state": {"method": "r²SCAN", "program": "dft", "energy_above_hull_meV_per_atom": 141, "magnetic_order": "ferromagnetic", "kind_of_order_is_decided_in_this_method": false}, "notes_on_the_results": {"notes": ["The plasma frequency is 5.36 eV in the ab plane and 4.81 along c, with a root mean square of 5.18.", "The resistivity times λ is 8.39 × 10⁻¹⁶ Ω m² in the ab plane and 9.94 along c, with a harmonic mean of 8.85.", "The mean plasma frequency is 3.52 eV for the majority spin and 3.80 eV for the minority spin, which add in squares. In these sums the two spins have 0.14 and 0.58 states per eV and atom, with root-mean-square velocities of 6.13 and 3.22 × 10⁵ m/s. With one relaxation time, the current's spin polarisation is 8%, in favour of the minority spin.", "The remaining notes are on the crystal's structure and ground state.", "The magnetic order is undecided, since the lowest states are too close to rank with confidence. DFT often gives a metal weak moments that the real one lacks, so this one's may not be real."]}, "run_times": {"this_property": ["r²SCAN single point with band energies (4 atoms, 4,624 k-points, bands at 165 k-points, spin-polarised): 21 s on 4 vCPUs (AMD EPYC).", "r²SCAN single point with band energies, 4 runs (4 atoms, 4,624 k-points, spin-polarised): from 10 s (bands at 405 k-points) to 15 s (bands at 320 k-points) on 16 vCPUs (AMD EPYC), summing to 50 s.", "BoltzTraP2, band interpolation and Boltzmann transport, 3 runs (4 atoms, 10 bands): from 15 s (165 irreducible k-points) to 20 s (1,014 irreducible k-points) on 4 vCPUs, summing to 50 s.", "Together these used 18 vCPU-minutes."]}}